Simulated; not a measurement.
{"formula": "YbPdAs", "space_group": "P-62m", "property": "orbital make-up of the electronic states", "method": {"name": "r²SCAN, with Löwdin's projections of the states", "program": "our DFT code", "known_error": "In our tests on 61 crystals, our DFT code and VASP agreed within 0.05 eV on a centre and 1 point on a share nine times in ten, but another choice of orbitals often changes a share by 10 to 60% of itself, and typically moves a centre by 0.1 eV, or by 0.3 for an early metal's d and 0.7 for a metal's p."}, "notes": ["Our DFT code projects the states on free atoms' orbitals, made orthogonal by Löwdin's method, and our own script averages over energy, so counts and shares are approximate.", "A shell's centre is the mean energy of the middle 80% of its filled states, over all its element's atoms, and its marks are the means around their 10% and 90% points. Its count includes its share of the bonds, so a formally empty shell has one too.", "Energies are from the Fermi level, and states are counted down to −12 eV, or −17 for Yb 5d, As 4s and As 4p. A shell may have gaps between its marks, so its centre is a mean and needn't be a level. Weight in a distant band can pull a mark far out, and the centre too.", "Densities of states are of both spins, and are converged to about 5%, except beside narrow peaks and in dips. Those at the Fermi level are averaged over about 0.1 eV, so beside a steep edge they take in its tail.", "The rest of the states lies in shells that aren't named, such as most elements' outer s, or in no orbital, as between the atoms. Most metals' empty p shells aren't projected on, so their neighbours' counts and shares take in part of that weight.", "The d shell of Yb is wide enough to take in part of the neighbours' states, so its weight in the filled states and at the Fermi level can be too high.", "These states are calculated without spin–orbit coupling, which would split Yb 4f.", "The remaining notes are on the crystal's structure and ground state.", "r²SCAN binds trivalent Yb too weakly, by about 0.6 eV for each Yb atom beyond its usual error, and divalent YbCl₂ by 0.4, in our tests against measurement. It also puts Yb's filled 4f levels too high, which narrows the gap of a compound of divalent Yb or closes it."], "caution": "The crystal's structure or ground state is in some doubt; see the notes after the results.", "values": {"filled_shells": {"Yb 5d": {"electrons_per_atom": 2.0, "centre_eV": null, "lower_mark_eV": null, "upper_mark_eV": -0.7}, "Yb 4f": {"electrons_per_atom": 13.6, "centre_eV": -0.72, "lower_mark_eV": -1.1, "upper_mark_eV": -0.3}, "Pd 4d": {"electrons_per_atom": 9.3, "centre_eV": -2.96, "lower_mark_eV": -4.6, "upper_mark_eV": -1.3}, "As 4s": {"electrons_per_atom": 1.4, "centre_eV": -11.37, "lower_mark_eV": -11.9, "upper_mark_eV": -7.2}, "As 4p": {"electrons_per_atom": 3.6, "centre_eV": -3.37, "lower_mark_eV": -5.3, "upper_mark_eV": -0.8}}, "states_at_the_fermi_level_per_eV_per_atom": 1.82, "mean_states_per_eV_per_atom_in_ranges_from_the_fermi_level": {"−1.5 to 0 eV": 3.45, "−0.3 to 0 eV": 1.45, "0 to 0.3 eV": 0.84, "0 to 1.5 eV": 0.27}, "shares_at_the_fermi_level_percent": {"Yb 4f": 75, "Pd 4d": 9, "As 4p": 8, "Yb 5d": 5, "the rest": 1}, "states_at_the_fermi_level_per_eV_per_atom_of_its_element": {"Yb 5d": 0.28, "Yb 4f": 4.12, "Pd 4d": 0.51, "As 4s": 0.022, "As 4p": 0.46}}, "structure": {"cell": {"a": 6.983, "c": 4.053}, "sites": [["Yb", "3f", 0.413, 0, 0], ["Pd", "3g", 0.7515, 0, 0.5], ["As", "1a", 0, 0, 0], ["As", "2d", "1/3", "2/3", 0.5]], "relaxed_in": "r²SCAN", "starting_structure": "a calculated one from the Materials Project"}, "ground_state": {"method": "r²SCAN", "program": "our DFT code", "energy_above_hull_meV_per_atom": 0, "magnetic_order": "ferromagnetic", "kind_of_order_is_decided_in_this_method": false}, "notes_on_the_results": {"notes": ["Part of Yb 5d lies far down, among the s bands, which pull its lower mark down to −11.3 eV, and can pull its centre too, which comes out at −3.90 eV, so neither is given as a value.", "Within 1.5 eV of the Fermi level the density of states, per eV and atom and averaged over about 0.1 eV, is highest (12.02) at −0.80 eV. It stays above half of that from −0.93 to −0.68 eV. Within 1.5 eV of the Fermi level it is lowest (0.048) at +0.80 eV.", "The remaining notes are on the crystal's structure and ground state.", "The magnetic order is undecided, since the lowest states are too close to rank with confidence. DFT often gives a metal weak moments that the real one lacks, so this one's may not be real.", "Spin–orbit coupling takes the ground state's density of states at the Fermi level from 1.82 to 2.30 per eV per atom. So large a change may come from a sharp peak, and is then unreliable."]}, "run_times": {"this_property": ["Our DFT code, r²SCAN single point with density of states (9 atoms, 324 k-points, 1,936-point k-mesh for the density of states, spin-polarised): 1.9 min on 16 vCPUs (AMD EPYC)."]}}